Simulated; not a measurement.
{"material": "R-3m LiPb(01-12) on I4/mmm Pt₂Si(101)", "family": "joints between two conductors", "design": {"substrate": "Pt2Si", "film": "LiPb", "fit": 1}, "method": "One abrupt interface between two stoichiometric slabs in vacuum, at 0 K, with the film strained to the substrate. Indices are on the axes of each space group's standard setting. Each crystal was relaxed beforehand in r²SCAN+rVV10 in VASP. The learned potential PET-MAD ranked its faces and endings, and with D3 chose the arrangement, and but for magnetic metals and some other magnets set the film's thinning and inner displacements and each slab's far face, which DFT holds as they are. r²SCAN+rVV10 in our DFT code (PAW, 480 eV, dipole correction) relaxed up to 6 Å on each side of the interface, and the same atoms of each slab alone, for up to three pairs of endings. The values are those of the pair with the highest work of separation less the cost of its two cuts, which is the potential's less what the bare slabs gain in DFT.", "check_against_measurements": {"summary": "The works were compared with published values for 30 pairs. The 6 pairs of solid elements, whose values rest on estimated surface energies, were 0.27 J/m² off (root mean square), but the 24 of a metal on a carbide, nitride or boride, mostly measured as liquid drops and then raised by 28% (the median by which the solid metals' calculated surface energies exceed their liquids' measured surface tensions), were 1.3 J/m² too high on average, and their differences hardly beat predicting none (1.15 against 1.26 J/m²). The work functions of 41 faces, nearly all of elements, were 0.31 eV off, and 0.11 eV too low on average. Works between other compounds, and the distance, are unchecked. About a fifth of the library was added after this comparison: most of its magnets, ordered alloys and semimetals, every crystal of over 24 atoms, and those with Pr, Nd or a noble gas.", "properties": {"work of separation": {"bar": "missed, with an error in a change of 1.18 J/m², against a bar of 0.45 and 1.44 for predicting no change", "least_change_taken_as_resolved": "1.45 J/m²"}, "contact potential": {"bar": "missed, with an error in a change of 0.41 eV, against a bar of 0.30 and 0.82 for predicting no change", "least_change_taken_as_resolved": "0.45 eV"}}}, "warnings": ["Nothing tests how far the two crystals would react in time, or whether this interface could be grown. Other faces, endings or oxygen contents can give very different values."], "substrate": {"formula": "Pt2Si", "space_group": "I4/mmm", "lattice_lengths_A": [3.938, 3.938, 5.954], "face": "(101)", "cells_in_the_ending": 1, "outer_planes_before_relaxing": "Pt, Si at 0.8 Å, Pt at 1.6 Å", "on_the_relaxed_bare_face": "each element's outermost atom lies at a depth of 0.0 Å for Pt and 0.5 Å for Si", "bare_work_function_eV": 5.03}, "film": {"formula": "LiPb", "space_group": "R-3m", "lattice_lengths_A": [4.973, 4.973, 6.115], "face": "(01-12)", "cells_in_the_ending": 1, "outer_planes_before_relaxing": "LiPb, LiPb at 2.5 Å", "on_the_relaxed_bare_face": "each element's outermost atom lies at a depth of 0.0 Å for Li and 0.0 Å for Pb", "note": "The lattice lengths are the unstrained crystal's, and the bare levels the strained film's.", "bare_work_function_eV": 3.85}, "fit": "4 cells of LiPb(01-12) on 5 of Pt₂Si(101), with [01-1-1] along [10-1], in 70.3 Å² and 100 atoms; the film is strained by +1.4% and −1.0% in the plane and −0.1% along its normal", "values": {"work_of_separation_J_per_m2": 1.92, "shortest_distance_across_A": 2.66, "contact_potential_eV": -1.18}, "standard_errors": {}, "definitions": {"work_of_separation_J_per_m2": "The energy to part the interface into two relaxed slabs, with the film still strained.", "shortest_distance_across_A": "The shortest distance between an atom of the substrate and one of the film.", "contact_potential_eV": "The film's work function less the substrate's, on the bare faces that join."}, "search": ["the learned potential PET-MAD, with D3's dispersion, relaxed 32 placings, and has a work of separation of 2.20 J/m² for this one", "Pt₂Si ends, before relaxing and in one cell of its face, in Pt, Si at 0.8 Å, Pt at 1.6 Å", "LiPb ends, before relaxing and in one cell of its face, in LiPb, LiPb at 2.5 Å"], "other_endings": [], "bonding": "shortest distance across 2.66 Å (Li–Pt, the film's atom first); contacts within 1.17 times their covalent radii and 0.7 Å of both atoms' shortest: Li–Pt 14.2 per nm² at 2.66–3.06 Å, Li–Si 2.8 per nm² at 2.67–2.77 Å, Pb–Pt 8.5 per nm² at 2.73–3.11 Å", "structure": {"cell_A": [[0.0, 7.139, 0.0], [-9.845, 3.569, 0.0], [0.0, 0.0, 38.4]], "symbols": "Pt Si Pt Pt Si Pt Pt Si Pt Pt Si Pt Pt Si Pt Pt Si Pt Pt Si Pt Pt Si Pt Pt Si Pt Pt Si Pt Pt Si Pt Pt Si Pt Pt Si Pt Pt Si Pt Pt Si Pt Pt Si Pt Pt Si Pt Pt Si Pt Pt Si Pt Pt Si Pt Li Pb Li Pb Li Pb Li Pb Li Pb Li Pb Li Pb Li Pb Li Pb Li Pb Li Pb Li Pb Li Pb Li Pb Li Pb Li Pb Li Pb Li Pb Li Pb Li Pb", "substrate_atoms": 60, "positions_from_the_learned_potential_A": [[-5.91, 8.72, 7.55], [-3.94, 7.52, 8.03], [-3.94, 2.79, 8.99], [-3.94, 7.56, 10.56], [-3.94, 2.77, 11.4], [-5.91, 8.69, 12.2], [-3.94, 2.64, 13.84], [-5.9, 8.56, 14.64], [-3.93, 7.33, 15.47], [-5.9, 8.5, 17.05], [-7.86, 7.36, 17.95], [-3.96, 2.53, 18.63], [-3.94, 5.16, 7.55], [-1.97, 3.95, 8.03], [-1.97, 6.36, 8.99], [-1.97, 3.99, 10.56], [-1.97, 6.34, 11.4], [-3.94, 5.12, 12.2], [-1.97, 6.21, 13.84], [-3.94, 4.99, 14.65], [-1.98, 3.78, 15.49], [-3.96, 4.96, 17.09], [-5.9, 3.77, 17.96], [-1.96, 6.14, 18.61], [-1.97, 1.59, 7.55], [-0.0, 0.38, 8.03], [-0.0, 2.79, 8.99], [-0.0, 0.42, 10.56], [-0.0, 2.77, 11.4], [-1.97, 1.55, 12.2], [-0.0, 2.64, 13.84], [-1.97, 1.43, 14.65], [-9.84, 3.78, 15.49], [-1.97, 1.39, 17.06], [-3.96, 7.33, 17.96], [-0.01, 2.59, 18.57], [-0.0, 5.16, 7.55], [-7.88, 7.52, 8.03], [-7.88, 9.93, 8.99], [-7.88, 7.56, 10.56], [-7.88, 9.91, 11.4], [-0.0, 5.12, 12.2], [-7.88, 9.78, 13.84], [-0.0, 5.0, 14.66], [-7.88, 7.34, 15.47], [-9.84, 8.55, 17.07], [-1.99, 3.78, 18.0], [-7.84, 9.71, 18.62], [-7.88, 5.16, 7.55], [-5.91, 3.95, 8.03], [-5.91, 6.36, 8.99], [-5.91, 3.99, 10.56], [-5.91, 6.34, 11.4], [-7.88, 5.12, 12.2], [-5.91, 6.21, 13.84], [-7.88, 4.99, 14.65], [-5.9, 3.77, 15.47], [-7.85, 4.97, 17.08], [-9.83, 3.79, 18.02], [-5.92, 6.11, 18.77], [-1.14, 4.47, 30.85], [-8.52, 6.26, 30.85], [-8.51, 8.04, 28.34], [-1.13, 2.69, 28.42], [-1.13, 4.47, 25.89], [-8.51, 6.26, 25.89], [-8.61, 7.91, 23.44], [-1.15, 2.6, 23.36], [-0.89, 4.45, 20.44], [-8.22, 6.25, 20.84], [-1.14, 0.9, 30.85], [-8.52, 9.83, 30.85], [-8.51, 4.47, 28.34], [-1.13, 6.26, 28.42], [-1.13, 0.9, 25.89], [-8.51, 9.83, 25.89], [-8.41, 4.54, 23.46], [-1.1, 6.32, 23.39], [-1.57, 1.16, 20.17], [-8.52, 9.83, 21.24], [-6.06, 4.47, 30.85], [-3.6, 2.69, 30.85], [-3.59, 4.47, 28.34], [-6.06, 2.69, 28.42], [-6.05, 4.47, 25.89], [-3.59, 2.69, 25.89], [-3.57, 4.57, 23.54], [-6.06, 2.55, 23.37], [-6.15, 4.19, 20.58], [-3.62, 2.93, 21.3], [-6.06, 8.04, 30.85], [-3.6, 6.26, 30.85], [-3.59, 8.04, 28.34], [-6.06, 6.26, 28.42], [-6.05, 8.04, 25.89], [-3.59, 6.26, 25.89], [-3.57, 7.97, 23.39], [-6.03, 6.3, 23.51], [-5.91, 8.41, 20.08], [-3.77, 6.13, 20.84]], "relaxed_positions_A": [[-5.91, 8.72, 7.55], [-3.94, 7.52, 8.03], [-3.94, 2.79, 8.99], [-3.94, 7.56, 10.56], [-3.94, 2.77, 11.4], [-5.91, 8.69, 12.2], [-3.94, 2.64, 13.84], [-5.9, 8.56, 14.65], [-3.94, 7.34, 15.48], [-5.9, 8.51, 17.07], [-7.86, 7.36, 17.96], [-3.95, 2.54, 18.64], [-3.94, 5.16, 7.55], [-1.97, 3.95, 8.03], [-1.97, 6.36, 8.99], [-1.97, 3.99, 10.56], [-1.97, 6.34, 11.4], [-3.94, 5.12, 12.2], [-1.97, 6.21, 13.84], [-3.94, 4.99, 14.65], [-1.97, 3.78, 15.5], [-3.96, 4.96, 17.08], [-5.89, 3.76, 17.96], [-1.96, 6.14, 18.61], [-1.97, 1.59, 7.55], [-0.0, 0.38, 8.03], [-0.0, 2.79, 8.99], [-0.0, 0.42, 10.56], [-0.0, 2.77, 11.4], [-1.97, 1.55, 12.2], [0.0, 2.64, 13.84], [-1.97, 1.43, 14.66], [-9.84, 3.79, 15.5], [-1.97, 1.4, 17.08], [-3.95, 7.33, 17.97], [-0.01, 2.6, 18.58], [-0.0, 5.16, 7.55], [-7.88, 7.52, 8.03], [-7.88, 9.93, 8.99], [-7.88, 7.56, 10.56], [-7.88, 9.91, 11.4], [0.0, 5.12, 12.2], [-7.88, 9.78, 13.84], [-0.0, 5.0, 14.66], [-7.88, 7.35, 15.48], [-9.84, 8.56, 17.08], [-1.99, 3.78, 18.01], [-7.84, 9.71, 18.63], [-7.88, 5.16, 7.55], [-5.91, 3.95, 8.03], [-5.91, 6.36, 8.99], [-5.91, 3.99, 10.56], [-5.91, 6.34, 11.4], [-7.88, 5.12, 12.2], [-5.91, 6.21, 13.84], [-7.88, 4.99, 14.65], [-5.91, 3.77, 15.47], [-7.85, 4.97, 17.08], [-9.83, 3.79, 18.04], [-5.92, 6.11, 18.75], [-1.13, 4.5, 30.9], [-8.52, 6.29, 30.9], [-8.51, 8.07, 28.39], [-1.13, 2.71, 28.47], [-1.13, 4.5, 25.94], [-8.51, 6.29, 25.94], [-8.6, 7.94, 23.48], [-1.14, 2.64, 23.39], [-0.88, 4.47, 20.45], [-8.21, 6.27, 20.85], [-1.13, 0.93, 30.9], [-8.52, 9.86, 30.9], [-8.51, 4.5, 28.39], [-1.13, 6.28, 28.47], [-1.13, 0.93, 25.94], [-8.51, 9.86, 25.94], [-8.41, 4.57, 23.5], [-1.11, 6.33, 23.43], [-1.58, 1.16, 20.18], [-8.54, 9.87, 21.26], [-6.06, 4.5, 30.9], [-3.6, 2.72, 30.9], [-3.59, 4.5, 28.39], [-6.05, 2.71, 28.47], [-6.05, 4.5, 25.94], [-3.59, 2.72, 25.94], [-3.58, 4.59, 23.59], [-6.07, 2.58, 23.37], [-6.14, 4.2, 20.58], [-3.61, 2.95, 21.33], [-6.06, 8.07, 30.9], [-3.6, 6.29, 30.9], [-3.59, 8.07, 28.39], [-6.05, 6.28, 28.47], [-6.05, 8.07, 25.94], [-3.59, 6.29, 25.94], [-3.57, 7.99, 23.43], [-6.02, 6.33, 23.56], [-5.91, 8.41, 20.1], [-3.77, 6.13, 20.84]], "largest_force_eV_per_A": 0.078}, "run_times": ["structure search with the learned potential PET-MAD and D3 (100 atoms): 483 s on 16 vCPUs (AMD EPYC).", "r²SCAN+rVV10 relaxation of a slab in our DFT code, 3 runs (40 to 100 atoms): 23 to 173 s each on 16 vCPUs (AMD EPYC, Intel Xeon).", "r²SCAN+rVV10 single point of a slab in our DFT code, 3 runs (40 to 100 atoms): 41 to 225 s each on 16 vCPUs (AMD EPYC)."]}